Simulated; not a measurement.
{"formula": "La2CoAgGa", "space_group": "P2_1/m", "property": "plasma frequency and Fermi velocity", "method": {"name": "r²SCAN", "program": "The DFT code and BoltzTraP2 26.3.1", "known_error": "In our tests on 28 metals, its plasma frequencies missed the measured ones by 13% in the median and were mostly too high, most of all in the magnets Fe and FeSn, at 1.7 and 2.6 times the measured."}, "notes": ["BoltzTraP2 interpolated the bands from 4818 irreducible k-points. The sums over the Fermi surface are at 300 K, without spin–orbit coupling. The plasma frequency is Drude's, unscreened. All electrons are taken to have one mean free path λ, which isn't calculated. Correlations that make electrons heavier are left out.", "These are the figures of the magnetic order that is given, and can change much with that order.", "The remaining notes are on the crystal's structure and ground state.", "r²SCAN puts the magnetic metals Cr, Fe and Co too low in energy beside many of their compounds, so one that has been made can seem unstable, most of all where that element is among its competing phases.", "r²SCAN can give a metal moments that are too large, or that the real one lacks, and can choose the wrong order."], "structure": {"cell": {"a": 7.43, "b": 4.563, "c": 7.957, "beta": 114.93}, "sites": [["La", "2e", 0.1725, 0.25, 0.3671], ["La", "2e", 0.2723, 0.25, 0.9238], ["Co", "2e", 0.9425, 0.25, 0.9602], ["Ag", "2e", 0.6277, 0.25, 0.3402], ["Ga", "2e", 0.5963, 0.25, 0.7388]], "relaxed_in": "r²SCAN", "starting_structure": "a calculated one from the Alexandria database"}, "values": {"plasma_frequency_eV": 2.38, "rms_fermi_velocity_1e5_m_per_s": 2.65, "resistivity_times_mean_free_path_1e-16_ohm_m2": 25.0, "lowest_plasma_frequency_eV": 1.97, "highest_plasma_frequency_eV": 2.74, "resistivity_times_mean_free_path_along_best_axis_1e-16_ohm_m2": 19.4, "resistivity_times_mean_free_path_along_worst_axis_1e-16_ohm_m2": 35.8, "spin_polarisation_of_current_percent": 11}, "ground_state": {"method": "r²SCAN", "program": "dft", "energy_above_hull_meV_per_atom": 89, "magnetic_order": "ferromagnetic"}, "notes_on_the_results": {"notes": ["The plasma frequency is 2.74 eV along b, 2.37 at 4° from the normal to the bc plane and 1.97 at 4° from c, with a root mean square of 2.38.", "The resistivity times λ is 19.4 × 10⁻¹⁶ Ω m² along b, 24.8 at 8° from the normal to the bc plane and 35.8 at 8° from c, with a harmonic mean of 25.0.", "The mean plasma frequency is 1.78 eV for the majority spin and 1.59 eV for the minority spin, which add in squares. In these sums the two spins have 0.39 and 0.36 states per eV and atom, with root-mean-square velocities of 2.74 and 2.55 × 10⁵ m/s. With one relaxation time, the current's spin polarisation is 11%, in favour of the majority spin."]}, "run_times": {"this_property": ["r²SCAN single point with band energies, 18 runs (10 atoms, 384 k-points, spin-polarised): from 43 s (bands at 93 k-points) to 1.8 min (bands at 602 k-points) on 16 vCPUs (AMD EPYC), summing to 22 min.", "BoltzTraP2, band interpolation and Boltzmann transport, 4 runs (10 atoms, 13 bands): from 5 s (93 irreducible k-points) to 20 s (1,808 irreducible k-points) on 4 vCPUs (AMD EPYC), summing to 35 s.", "BoltzTraP2, band interpolation and Boltzmann transport (10 atoms, 13 bands, 4,818 irreducible k-points): 78 s on 32 vCPUs (AMD EPYC).", "Together these used 6.5 vCPU-hours."]}}